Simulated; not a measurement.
{"formula": "CaFeSi", "space_group": "P4/nmm", "property": "Bader charges", "method": {"name": "r²SCAN, with Bader's analysis of the density", "program": "our DFT code", "known_error": "In our tests on over 100 crystals, our DFT code's and VASP's mean charges of an element differed by 0.01 e in the median, and by about 0.3 e at most, in perchlorates, where our DFT code's match a calculation with all the electrons."}, "notes": ["A Bader charge is not an oxidation state: in a salt it's usually smaller, and in an alloy it also counts how the atoms share the space.", "Our own script averages the atoms' charges, and gives any maximum of the density on a bond between two like atoms of a non-metal or metalloid to those atoms.", "Electrons between the atoms, as in an electride, count as an atom's unless the density has a maximum there.", "The remaining notes are on the crystal's structure and ground state.", "r²SCAN puts the magnetic metals Cr, Fe and Co too low in energy beside many of their compounds, so one that has been made can seem unstable, most of all where that element is among its competing phases.", "r²SCAN can give a metal moments that are too large, or that the real one lacks, and can choose the wrong order."], "caution": "The crystal's structure or ground state is in some doubt; see the notes after the results.", "values": {"mean_charges_e": {"Ca": 1.33, "Fe": -0.03, "Si": -1.3}, "mean_basin_volumes_Å3": {"Ca": 14.7, "Fe": 14.4, "Si": 28.5}}, "structure": {"origin_choice": 2, "cell": {"a": 4.133, "c": 6.747}, "sites": [["Ca", "2c", 0.25, 0.25, 0.3273], ["Fe", "2a", 0.75, 0.25, 0], ["Si", "2c", 0.25, 0.25, 0.8124]], "relaxed_in": "r²SCAN", "starting_structure": "a calculated one, made by putting other elements into a structure from the Materials Project or the Crystallography Open Database and relaxing it with the learned potential PET-OMat"}, "ground_state": {"method": "r²SCAN", "program": "our DFT code", "energy_above_hull_meV_per_atom": 50, "magnetic_order": "antiferromagnetic"}, "notes_on_the_results": {"notes": ["The remaining notes are on the crystal's structure and ground state.", "In its magnetic order, a distortion strains the crystal by up to 1.4%, which is averaged out in the structure that is given."]}, "run_times": {"this_property": ["Our DFT code, r²SCAN single point with Bader charges (12 atoms, 432 k-points, spin-polarised): 42 s on 16 vCPUs (AMD EPYC)."]}}